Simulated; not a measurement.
{"property": "binding energies and charge levels of a defect pair", "host": "wurtzite AlN", "formula": "AlN", "space_group": "P6_3mc", "defect": "Be on a site of Al next to Mg on a site of Al", "symbol": "Be_Al–Mg_Al", "method": "The defects' values and the gaps are calculated by DFT, and not measured. The main ones are the hybrid HSE06's, with PBE0's and r²SCAN's beside them where those were obtained. The program is the DFT code, a plane-wave PAW code, at 420 eV, with one mean-value k-point in each supercell. In every functional the cell is held at r²SCAN's lattice, and the host's sites and the distances between them are r²SCAN's. At each charge r²SCAN relaxed many starts in the small cell (sites, bonds made or broken, spins and random moves), and the best of those in the main cell. HSE06 then relaxed the best few at the charges that might be stable, with further starts where a carrier might settle on one atom. PBE0, whose gap is wider, relaxed HSE06's lowest states again. Charged cells have Kumagai and Oba's correction (Phys. Rev. B 89, 195205), by our own code, with the static permittivity. Band edges are the perfect crystal's in the same functional, a hybrid's from a coarse mesh plus r²SCAN's change to a fine one, and they aren't shifted to the measured gap. As a check of the size, r²SCAN's lowest structures were relaxed again in the large cell. There is no spin–orbit coupling, dispersion term or vibrational energy. Each run's spin is collinear and fixed. Open shells with no net spin were tried only on dangling bonds in a covalent crystal, or where some moments had turned over by themselves. Holes on separate anions were mostly tried only with parallel spins, so their net spin is undecided.", "known_error": "Against 60 measured levels of pairs, most of them in Si and none a deep one in an oxide, this method's HSE06 missed by 0.09 eV on average and by at most 0.42, so close levels or spins may be in the wrong order, and 14 of the 60 came out metastable or at or beyond a band's edge. Against 18 measured binding energies HSE06 missed by 0.21 eV on average and by at most 0.74, nearly always binding too strongly. Other functionals' values weren't checked against measurements. Levels in wide-gap oxides and nitrides are probably less sure, since they move with the share of exact exchange. The large cell moved about 95% of r²SCAN's levels and bindings by 0.09 eV or less, though it tends to move a layered host's further. Searching 61 defects again, with three times the random moves, found a lower state in HSE06 for 5 of them, by 0.2 to 0.5 eV, and at 7 of 183 stable charges.", "definitions": "The two parts are nearest neighbours of their kinds of site, and an interstitial lies beside its partner or on an atom beside it. A binding energy is the separate parts' energy less the pair's, so it's positive where they attract. At a fixed charge the parts share it in the cheapest way that their counted states allow, which may leave a hole (h⁺) or an electron (e⁻) to the crystal. At a given Fermi level each has its own stable charge, and electrons come and go at that level. A neutral defect is the lowest of its neutral state and its charged ones with their carriers given to the crystal, at the band's edge or self-trapped. Each charge has the lowest sites, shape and spin that were found for it, so a level may join states on unlike sites. Levels are thermodynamic. Stable charges, structures and unlabelled values are HSE06's. A level at or just beyond an edge is of a localised state, and may lie inside the real gap, above all where HSE06's is too narrow. Another functional's values are for the same charges, from its own valence band, and may lie outside its own gap. They're left out where no such state was obtained in it, or its lowest isn't counted. A state isn't counted if a carrier has over 30% of its weight spread on the far half of the atoms, so shallow, hydrogen-like levels are missing, and such a donor or acceptor shows as charged across the gap. Nor is one in which the host breaks down at an extreme charge, by joining its anions with more holes than the parts bring or by further atoms leaving their sites, though most that have a milder charge's shape do count, as do most pairs with v_O at +2. Such states weren't searched in full. A state's energy is its cell's less the perfect cell's, with its electrons exchanged at the valence band's top and no reservoir for its atoms. Its nearest atoms are in Å from its middle. An atom's moment is the spin in its share of the cell, which can be a neighbour's dangling bond's. A small v is a vacancy.", "notes_with_values_in_HSE06_unless_they_name_another_method": ["Some of these results are doubtful; see the notes after them."], "band_gap_eV": {"HSE06": 5.6, "PBE0": 6.32, "r2SCAN": 4.88}, "binding_energies": {"at_fixed_charge": [{"reaction": "Be_Al(0) + Mg_Al(0) + h⁺ → Be_Al–Mg_Al(+1)", "binding_eV": {"HSE06": 0.22}}, {"reaction": "Be_Al(0) + Mg_Al(0) → Be_Al–Mg_Al(0)", "binding_eV": {"HSE06": 0.17, "PBE0": 0.17, "r2SCAN": 0.1, "r2SCAN_in_the_large_cell": 0.09}}, {"reaction": "Be_Al(0) + Mg_Al(-1) → Be_Al–Mg_Al(-1)", "binding_eV": {"HSE06": 0.08, "PBE0": 0.08, "r2SCAN": 0.12, "r2SCAN_in_the_large_cell": 0.13}}, {"reaction": "Be_Al(-1) + Mg_Al(-1) → Be_Al–Mg_Al(-2)", "binding_eV": {"HSE06": -0.55, "PBE0": -0.55, "r2SCAN": -0.55, "r2SCAN_in_the_large_cell": -0.55}}], "by_fermi_level_in_HSE06": [{"fermi_level": "the valence band's top", "reaction": "Be_Al(0) + Mg_Al(0) → Be_Al–Mg_Al(+1) + e⁻", "doubt": "Undecided, since in HSE06 it would move by +1.4 eV with the rearranged states that aren't counted.", "binding_eV": {"HSE06": 0.22}}, {"fermi_level": "mid-gap", "reaction": "Be_Al(-1) + Mg_Al(-1) → Be_Al–Mg_Al(-2)", "binding_eV": {"HSE06": -0.55}}, {"fermi_level": "the conduction band's bottom", "reaction": "Be_Al(-1) + Mg_Al(-1) → Be_Al–Mg_Al(-2)", "binding_eV": {"HSE06": -0.55}}], "between_neutral_defects_in_HSE06": {"binding_eV": {"HSE06": 0.17}, "with_their_carriers_in_the_crystal": []}, "further_apart_in_r2SCAN": {"charge": -2, "about": "Some pairings beyond nearest neighbours, on the nearest pair's kinds of site, each relaxed once at its spin, with no search. A negative energy means that it's bound more strongly.", "pairings": [{"sites_apart_Å": 4.37, "energy_above_the_nearest_pair_eV": {"r2SCAN": -0.19}}, {"sites_apart_Å": 4.37, "energy_above_the_nearest_pair_eV": {"r2SCAN": -0.18}}, {"sites_apart_Å": 4.37, "energy_above_the_nearest_pair_eV": {"r2SCAN": -0.17}}]}}, "stable_charges_in_HSE06": [1, 0, -1, -2], "charge_transition_levels": [{"transition": "(+1/0)", "above_valence_band_eV": {"HSE06": 0.06, "PBE0": 0.41, "r2SCAN": -0.22, "r2SCAN_in_the_large_cell": -0.19}, "below_conduction_band_in_HSE06_eV": 5.54}, {"transition": "(0/-1)", "above_valence_band_eV": {"HSE06": 0.76, "PBE0": 1.14, "r2SCAN": 0.27, "r2SCAN_in_the_large_cell": 0.26}, "below_conduction_band_in_HSE06_eV": 4.84}, {"transition": "(-1/-2)", "above_valence_band_eV": {"HSE06": 1.65, "PBE0": 2.02, "r2SCAN": 1.2, "r2SCAN_in_the_large_cell": 1.19}, "below_conduction_band_in_HSE06_eV": 3.95}], "parts_alone": {"Be_Al": {"stable_charges_in_HSE06": [0, -1], "charge_transition_levels": [{"transition": "(0/-1)", "above_valence_band_eV": {"HSE06": 1.01, "PBE0": 1.39, "r2SCAN": 0.52, "r2SCAN_in_the_large_cell": 0.52}, "below_conduction_band_in_HSE06_eV": 4.58}]}, "Mg_Al": {"stable_charges_in_HSE06": [0, -1], "charge_transition_levels": [{"transition": "(0/-1)", "above_valence_band_eV": {"HSE06": 0.68, "PBE0": 1.04, "r2SCAN": 0.29, "r2SCAN_in_the_large_cell": 0.3}, "below_conduction_band_in_HSE06_eV": 4.92}]}}, "states": [{"method": "HSE06", "charge": 2, "stable_for_fermi_levels_eV": null, "net_spin_μB": 0, "structure": "One Mg lies on a 4-fold site of Al, with 4 N at 2.00 to 2.16 Å. One Be lies 0.31 Å from a 4-fold site of Al, with 3 N at 1.70 to 1.72 Å. Those two atoms are 2.84 Å apart.", "energy_eV": {"HSE06": -932.349}, "of_which_Kumagai_Oba_correction_eV": 0.511}, {"method": "HSE06", "charge": 1, "stable_for_fermi_levels_eV": [0.0, 0.06], "net_spin_μB": 3, "structure": "One Be lies 0.43 Å from a 4-fold site of Al, with 3 N at 1.68 to 1.70 Å. One Mg lies on a 4-fold site of Al, with 4 N at 1.98 to 2.14 Å. Those two atoms are 3.21 Å apart. Its largest moments, in μB, are 0.76 on N, 0.71 on N, 0.64 on N and 0.10 on N.", "energy_eV": {"HSE06": -933.967}, "of_which_Kumagai_Oba_correction_eV": 0.154, "nearest_atoms": ["Be -0.83 1.36 -0.19", "Mg 0.83 -1.36 0.19", "N -0.75 3.03 -0.38", "N -2.23 0.45 -0.36", "N 0.71 0.68 -0.43", "N 2.45 -2.34 -0.41", "N 0.79 -1.39 2.20", "N -0.92 -2.39 -0.44", "N -0.75 1.30 2.38"], "next_state_found": {"method": "HSE06", "higher_by_eV": {"HSE06": 0.03}, "net_spin_μB": 1, "structure": "One Be lies 0.44 Å from a 4-fold site of Al, with 3 N at 1.68 to 1.70 Å. One Mg lies on a 4-fold site of Al, with 4 N at 1.97 to 2.20 Å. Those two atoms are 3.20 Å apart. Its largest moments, in μB, are -0.76 on N, 0.67 on N, 0.61 on N and 0.11 on N. With opposed moments it may be a broken-symmetry stand-in, in which case the true spin state and the gaps to other spins may differ."}}, {"method": "HSE06", "charge": 0, "stable_for_fermi_levels_eV": [0.06, 0.76], "net_spin_μB": 2, "structure": "One Be lies 0.43 Å from a 4-fold site of Al, with 3 N at 1.68 to 1.70 Å. One Mg lies on a 4-fold site of Al, with 4 N at 1.99 to 2.21 Å. Those two atoms are 3.25 Å apart. Its largest moments, in μB, are 0.76 on N and 0.73 on N.", "energy_eV": {"HSE06": -933.911}, "of_which_Kumagai_Oba_correction_eV": 0, "nearest_atoms": ["Be -0.82 1.39 -0.21", "Mg 0.82 -1.39 0.21", "N -2.22 0.48 -0.38", "N -0.74 3.06 -0.39", "N 0.73 0.72 -0.44", "N -0.83 -2.30 -0.43", "N 2.48 -2.30 -0.42", "N 0.83 -1.34 2.23", "N -0.72 1.34 2.37"], "next_state_found": {"method": "HSE06", "higher_by_eV": {"HSE06": 0.02}, "net_spin_μB": 2, "structure": "One Be lies 0.43 Å from a 4-fold site of Al, with 3 N at 1.67 to 1.70 Å. One Mg lies on a 4-fold site of Al, with 4 N at 1.98 to 2.25 Å. Those two atoms are 3.25 Å apart. Its largest moments, in μB, are 0.78 on N and 0.71 on N."}}, {"method": "HSE06", "charge": -1, "stable_for_fermi_levels_eV": [0.76, 1.65], "net_spin_μB": 1, "structure": "One Be lies on a 4-fold site of Al, with 4 N at 1.79 to 1.85 Å. One Mg lies on a 4-fold site of Al, with 4 N at 1.98 to 2.20 Å. Those two atoms are 3.14 Å apart. Its largest moments, in μB, are 0.68 on N and 0.12 on N.", "energy_eV": {"HSE06": -933.149}, "of_which_Kumagai_Oba_correction_eV": 0.245, "nearest_atoms": ["Be 0.80 0.46 1.27", "Mg -0.80 -0.46 -1.27", "N 2.23 -0.45 0.70", "N 0.73 2.16 0.70", "N -0.76 -0.44 0.93", "N 0.70 0.41 3.12", "N 0.84 0.49 -1.87", "N -2.48 0.47 -1.82", "N -0.83 -2.39 -1.82"], "next_state_found": {"method": "HSE06", "higher_by_eV": {"HSE06": 0.02}, "net_spin_μB": 1, "structure": "One Be lies 0.35 Å from a 4-fold site of Al, with 3 N at 1.73 Å. One Mg lies on a 4-fold site of Al, with 4 N at 2.00 to 2.07 Å. Those two atoms are 3.32 Å apart. Its largest moments, in μB, are 0.77 on N."}}, {"method": "HSE06", "charge": -2, "stable_for_fermi_levels_eV": [1.65, 5.6], "net_spin_μB": 0, "structure": "One Be lies on a 4-fold site of Al, with 4 N at 1.74 to 1.88 Å. One Mg lies on a 4-fold site of Al, with 4 N at 2.01 to 2.06 Å. Those two atoms are 3.05 Å apart.", "energy_eV": {"HSE06": -931.501}, "of_which_Kumagai_Oba_correction_eV": 0.896, "nearest_atoms": ["Be 0.75 1.33 0.01", "Mg -0.75 -1.33 -0.01", "N -0.71 0.59 -0.59", "N 0.79 3.08 -0.56", "N 0.78 1.32 1.87", "N 2.29 0.44 -0.56", "N 0.89 -2.35 -0.63", "N -2.42 -2.33 -0.62", "N -0.77 -1.38 2.04"]}], "search": {"charges_tried": [-4, -3, -2, -1, 0, 1, 2, 3, 4], "r2SCAN_relaxations_in_the_small_cell": 498, "r2SCAN_relaxations_in_the_main_cell": 50, "HSE06_relaxations": 34}, "host_crystal": {"lattice": "relaxed in r²SCAN", "primitive_cell_Å": ["3.1066 0.0000 0.0000", "-1.5533 2.6904 0.0000", "0.0000 0.0000 4.9785"], "atoms_Å": ["Al 0.0000 1.7936 0.0010", "Al 1.5533 0.8968 2.4902", "N 0.0000 1.7936 1.9008", "N 1.5533 0.8968 4.3900"], "static_permittivity_in_r2SCAN_xx_yy_zz": [7.7, 7.7, 9.1], "supercells": {"small": {"atoms": 72, "nearest_image_Å": 9.6}, "main": {"atoms": 160, "nearest_image_Å": 12.4, "matrix": [[-4, 0, 0], [1, -2, 2], [2, 5, 0]], "k_point": [0.188, 0.145, 0.25]}, "large": {"atoms": 320, "nearest_image_Å": 15.9}}}, "notes_on_the_results": {"notes_with_values_in_HSE06_unless_they_name_another_method": ["Be_Al–Mg_Al(+1) has another spin within 0.1 eV, so its spin is undecided.", "Be_Al–Mg_Al(+2) has a state in which atoms of the host have joined or left their sites to take the further holes, which isn't counted. It would lie under the less positive charges for a Fermi level below 0.46 eV.", "Be_Al–Mg_Al(+3) has a state in which atoms of the host have joined or left their sites to take the further holes, which isn't counted. It would lie under the less positive charges for a Fermi level below 0.47 eV.", "Be_Al–Mg_Al(+4) has a state in which atoms of the host have joined or left their sites to take the further holes, which isn't counted. It would lie under the less positive charges for a Fermi level below 0.20 eV."]}, "run_times": ["search of many r²SCAN relaxations, four at a time, in the small cell, 13 runs (72 atoms): 261 to 1,109 s each on 16 vCPUs (AMD EPYC, Intel Xeon).", "r²SCAN relaxation, in the main cell, 54 runs: 25 to 229 s each on 8 vCPUs (AMD EPYC, Intel Xeon).", "HSE06 band edges, in the primitive cell (4 atoms): 8 s on 32 vCPUs (AMD EPYC).", "r²SCAN band edges, in the primitive cell, 2 runs (4 atoms): 6 to 10 s each on 32 vCPUs (AMD EPYC).", "HSE06 relaxation, in the main cell, 35 runs: 5 to 14 s each on one H100.", "r²SCAN relaxation, in the large cell: 29 s on 32 vCPUs (AMD EPYC).", "r²SCAN relaxation, in the large cell, 4 runs: 5 to 8 s each on one H100.", "PBE0 relaxation, in the main cell, 5 runs: 4 to 9 s each on one H100.", "PBE0 band edges, in the primitive cell (4 atoms): 9 s on 32 vCPUs (AMD EPYC)."]}